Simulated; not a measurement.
{"formula": "CaF2", "space_group": "Fm-3m", "property": "the elastic constants, and the bulk, shear and Young's moduli", "method": {"name": "small strains, starting from the crystal as relaxed in LDA", "program": "our DFT code", "run_in": "LDA", "as_run": ["Our DFT code strained the relaxed crystal, in LDA."], "in_general": "The cell is strained slightly along each independent direction, its atoms are relaxed, and the elastic constants are read from the stresses, in the ground state's own method and magnetic order. The moduli are Hill's means for a dense polycrystal at 0 K. They say how a perfect crystal gives at first, and nothing of when it yields or breaks. Our DFT code, VASP or ABINIT gives the forces and stresses, and our own scripts fit the constants to them. Outside our DFT code they also relax the atoms, and they correct VASP's stress for its cutoff."}, "notes": ["Our DFT code strained the relaxed crystal, in LDA."], "values": {"bulk_modulus_in_GPa": 102, "shear_modulus_in_GPa": 47, "Young's_modulus_in_GPa": 123}, "structure": {"cell": {"a": 5.326}, "sites": [["Ca", "4a", 0, 0, 0], ["F", "8c", 0.25, 0.25, 0.25]], "relaxed_in": "LDA", "starting_structure": "a measured one from the Crystallography Open Database"}, "notes_on_the_results": {"notes": ["Elastic constants in GPa (atoms relaxed under strains of about 1%): C₁₁ = 186, C₁₂ = 59.1, C₄₄ = 38.8.", "A polycrystal, by Hill's mean: bulk modulus 102 GPa, shear modulus 47.3 GPa, Young's modulus 123 GPa, Poisson's ratio 0.30."]}, "run_times": {"this_calculation": ["Our DFT code, LDA relaxation in a fixed cell for the elastic constants, 2 runs (3 atoms, 8×8×8 k-mesh, 3 steps): 3 s each on 4 vCPUs (Intel Xeon)."]}}